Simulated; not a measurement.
{"step": "HCO* → CH* + O*", "covered_by": "C*, 15 in the cell, or 11.1 a nm²", "face": "Mo₃Si(110)", "about": "Part of a network of reactions for the thermal atomic layer deposition of Mo3Si on itself. The slab was cut from the crystal at rev-vdW-DF2's lattice (a = 4.891 Å), and is 6.7 Å thick, with its lowest 44% of atoms held and Si outermost. In rev-vdW-DF2 it had the lowest surface energy of 15 endings of 5 low-index faces that aren't polar, each in its smallest cell, at chemical potentials midway between those of the film's equilibria with its two neighbouring solids. In rev-vdW-DF2's tests of this slab with Cl, CO and an adatom, a finer k-mesh than the energies' moved an energy of adsorption by up to 0.008 eV (0.5%), a wider cell (where the site was the same) by 0.005 eV (0.3%), and more held layers by 0.05 eV (3.1%), where the percentages are of those energies' mean size.", "method": "Plane-wave PAW DFT in our DFT code. rev-vdW-DF2 made the structures and vibrations, from starts that learned potentials proposed, and r²SCAN+rVV10, optB88-vdW and RPBE are single points on those structures. optB88-vdW is close kin to rev-vdW-DF2, so their agreement shows little. RPBE has no dispersion, so it binds large fragments too weakly, to the slab and to each other. A star marks what is adsorbed. Energies are electronic, with no zero-point energy unless they say so. PET-MAD ran with D3 dispersion. The slab is Mo48Si24, with its lowest 32 atoms held, in a cell of 1.35 nm² by 22.5 Å, with a dipole correction. Its k-mesh is 2×2 shifted for structures and 3×3 shifted for energies, which are extrapolated from a Gaussian smearing of 0.2 eV. Each energy had a search for lower electronic states. rev-vdW-DF2's also tested for a magnet, and the other methods have spin only where it found one. In a bond or a structure the slab's atoms are marked (s) and the layer's (l), and z is from the slab's highest atom under the layer alone. Atoms count as bonded within 1.22 times the sum of their covalent radii plus 0.1 Å, and hollows of different stacking aren't told apart. Wavenumbers are with the slab held still, so by the reduced mass the stretch of a bond to one of its atoms is too low, by up to about half where that atom is much the lighter. The layer is held still too, so the stretch of a heavy atom's bond to one of its light atoms can be several times too low. The layer's copies are spectators, and whatever the equation names is added to them. Every structure has that same count, which stay whole on the slab but are arranged anew, and its energy is taken against the layer alone, as its own search arranged it, which needn't be the lowest way. What is added can squeeze the spectators into the rest of a small cell, which can cost more than on a wide face at this coverage. Only a metal atom that is added, bare or in a complex, may bond to spectators, and not if one of its ligands is their like. Any other bond to one counts as another species, and so as another step. Whether such a layer would form, or last at a process's temperature, isn't tested here. Each reactant and product is at its lowest found, in a cell of its own with the whole layer.", "the_layer_alone_in_rev-vdW-DF2": {"copies_by_their_bonds": {"C to 2 Mo and 2 Si": 6, "C to 5 Mo and 1 Si": 3, "C to 4 Mo and 1 Si": 3, "C to 3 Mo and 1 Si": 2, "C to 2 Mo and 1 Si": 1}, "copies_under_a_slab_atom": 7, "it_rebuilds_the_face": "It moves atoms of the slab by up to about 1.6 Å."}, "search": "The learned potential PET-MAD began 18 scans and 40 guesses with the bonds half made, tried tops in 64 further arrangements of the spectators, and refined the lowest. DFT tried 1 of its lowest paths, and a lower one may exist. Moves between sites, of the spectators too, are taken to be faster than the step.", "known_errors": ["Against 15 barriers of small molecules on Ru, Rh, Ir and NiAl, derived from measurements (three are those of functionals that match molecular beams, one of them RPBE), the mean absolute error was 0.41 eV (46% of the mean size) in rev-vdW-DF2, 0.50 (55%) in r²SCAN+rVV10, 0.35 (39%) in optB88-vdW and 0.16 (18%) in RPBE. On average rev-vdW-DF2 put the 7 from the gas 0.56 eV (77%) too low, the 5 splittings on the surface 0.29 eV (31%) too low and the 3 recombinations 0.28 eV (22%) too high. In rev-vdW-DF2, 29 differences between them of over 0.2 eV (0.87 on average) were 58% off, and 86% had the right sign. So rev-vdW-DF2 missed our pass mark (0.2 eV and 25%, with differences under 50% off and 85% right in sign). RPBE met it. Trends between faces are barely tested. No measured case had a halogen, a precursor or a large ligand, or was on Mo or a silicide.", "That check is of clean faces. Among spectators only two values were checked, water's binding among O on Ru and CO's barrier to burning among O on Rh (with 0.44 of a layer, against the measured 0.5), and the mean absolute error was 0.18 eV (20% of the mean size) in rev-vdW-DF2, 0.33 (37%) in r²SCAN+rVV10, 0.18 (21%) in optB88-vdW and 0.27 (30%) in RPBE. These are too few for a pass.", "A lower arrangement may exist. A fragment that is no step's reactant has seldom had such a start.", "Of 161 random states and tops on covered faces, a search twice as long from another seed found one lower by over 0.1 eV for 29 (18%), by 1.12 eV at most, and only a higher one for 25. It found one for 1 of the 2 that had none.", "In 14 random cases with no spin in the narrower cells, VASP's r²SCAN+rVV10 gave the saddles' heights over their two ends within 0.008 eV of this program's on average (1.0% of their mean size), and 0.04 eV at worst."], "outcome": "The top is a saddle that was converged on DFT's forces, with a negative curvature along its mode. DFT relaxations from its two sides gave the structures before and after it. Those could stop at 0.05 eV/Å, so either may be a shelf and no true minimum.", "top_above_the_reactants_eV": {"covered": {"rev-vdW-DF2": 0.98, "r²SCAN+rVV10": 1.05, "optB88-vdW": 0.92, "RPBE": 0.95, "range": "0.13 eV, 13% of their mean size (0.13 eV without RPBE)"}, "clean": {"rev-vdW-DF2": 0.38, "r²SCAN+rVV10": 0.34, "optB88-vdW": 0.4, "RPBE": 0.44}}, "top_above_the_products_eV": {"covered": {"rev-vdW-DF2": 1.68, "r²SCAN+rVV10": 1.78, "optB88-vdW": 1.59, "RPBE": 1.5, "range": "0.28 eV, 17% of their mean size (0.19 eV without RPBE)"}, "clean": {"rev-vdW-DF2": 1.25, "r²SCAN+rVV10": 1.27, "optB88-vdW": 1.28, "RPBE": 1.2}}, "reaction_energy_eV": {"covered": {"r²SCAN+rVV10": -0.73, "optB88-vdW": -0.67, "RPBE": -0.55, "signs": "agree"}, "clean": {"rev-vdW-DF2": -0.87, "r²SCAN+rVV10": -0.93, "optB88-vdW": -0.88, "RPBE": -0.76}}, "rise_of_the_top_from_the_clean_face_eV": {"rev-vdW-DF2": -0.03, "r²SCAN+rVV10": -0.29, "optB88-vdW": -0.16, "RPBE": -0.18, "range": "0.26 eV, 158% of their mean size (0.26 eV without RPBE)", "signs": "too near zero to tell"}, "rates": {"about": "By transition-state theory, at kT/h over the highest in free energy of the top and the two sides, with no tunnelling, diffusion or count of equivalent paths. Where two fragments meet, a constant is per site, and is to be multiplied by both coverages. The adsorbate's atoms vibrate harmonically on a rigid slab, with imaginary modes and those under 50 cm⁻¹ raised to that, which understates the entropy of what is loosely bound. They leave out the layer's own vibrations and the entropy of its arrangements.", "°C": [200, 300, 400], "forward": {"rev-vdW-DF2_zero_point_change_to_the_top_eV": -0.06, "rev-vdW-DF2_prefactor_over_the_top_at_300_°C_per_s": "1.3e+13", "log10_rate_constant_per_s": {"rev-vdW-DF2": [3.2, 5.0, 6.3], "r²SCAN+rVV10": [2.5, 4.4, 5.8], "optB88-vdW": [3.9, 5.6, 6.8], "RPBE": [3.5, 5.3, 6.5], "range": [1.4, 1.2, 1.0], "range_without_RPBE": [1.4, 1.2, 1.0]}}, "backward": {"rev-vdW-DF2_zero_point_change_to_the_top_eV": -0.02, "rev-vdW-DF2_prefactor_over_the_top_at_300_°C_per_s": "1.0e+13", "log10_rate_constant_per_s": {"rev-vdW-DF2": [-4.7, -1.5, 0.6], "r²SCAN+rVV10": [-5.8, -2.5, -0.1], "optB88-vdW": [-3.8, -0.8, 1.3], "RPBE": [-2.8, 0.0, 1.9], "range": [3.0, 2.5, 2.0], "range_without_RPBE": [2.0, 1.7, 1.4]}}}, "in_rev-vdW-DF2": {"apart": {"HCO*": "C to 1 Mo and 1 Si; O to 1 Si", "CH*": "C to 2 Mo and 1 Si", "O*": "O to 2 Mo and 1 Si"}, "along_the_path": {"before": {"eV_against_the_top_on_the_structures_mesh": -0.98, "parting_C1–O3_Å": 1.44, "bonded": "C to 1 Mo and 1 Si; O to 1 Si"}, "top": {"eV_against_the_top_on_the_structures_mesh": 0.0, "parting_C1–O3_Å": 2.19, "bonded": "C to 1 Mo and 1 Si; O to 1 Si"}, "after": {"eV_against_the_top_on_the_structures_mesh": -0.24, "parting_C1–O3_Å": 3.38, "bonded": "C to 1 Mo and 1 Si; O to 1 Si"}}, "at_the_top": {"bonds_to_the_slab_Å": {"C1–Si(s)": [1.9], "C1–Mo(s)": [2.04], "O3–Si(s)": [1.59]}, "own_bonds_Å": {"C1–H2": 1.09}, "bader_charge_e": -2.11, "bader_charges_e": {"C1": -0.9, "H2": 0.12, "O3": -1.32}, "work_function_eV": {"the_layer_alone": 4.79, "with_it": 5.02}, "wavenumbers_cm-1": "235i 172 256 474 533 712 805 819 3083", "to_the_nearest_spectators_Å": ["C1–C(l) 2.78", "O3–C(l) 2.85", "O3–C(l) 3.10"], "structure_Å": "C1 0.00 0.00 0.29; H2 -0.19 0.28 1.33; O3 -1.04 -1.83 0.92; Mo(s) -0.51 0.68 -1.57; Si(s) 1.60 -0.82 -0.31; Si(s) -1.77 -2.51 -0.31; C(l) 0.02 2.62 -0.65; C(l) -1.70 -1.36 -1.81; C(l) -0.87 -3.92 -1.35"}}, "doubts": ["Some of these results are doubtful; see the notes after them."], "notes_on_the_results": {"doubts": ["HCO*, with the layer, moves an atom of the slab by about 2.13 Å, so it doesn't simply lie on the face as that was cut.", "CH*, with the layer, moves an atom of the slab by about 1.5 Å, so it doesn't simply lie on the face as that was cut.", "In rev-vdW-DF2 1 of 5 starts of CH* didn't stay as they were. The lowest of those moved an atom of the surface by 2.3 Å, 0.16 eV below the given state, which may be short-lived.", "O*, with the layer, moves an atom of the slab by about 1.45 Å, so it doesn't simply lie on the face as that was cut.", "The top, with the layer, moves an atom of the slab by about 2.15 Å, so it doesn't simply lie on the face as that was cut.", "The top is taken against the reactant's rearranged layer too."]}, "run_times": ["a search for a fragment's layers with the learned potential PET-MAD (92 atoms): 2,992 s on 16 vCPUs (AMD EPYC).", "anneals by molecular dynamics, and relaxations with a learned potential, and not DFT (87 atoms): 135 s on one shared H100.", "relaxations with a learned potential, and not DFT (87 atoms): 2 s on one shared H100.", "rev-vdW-DF2 relaxation of a slab in our DFT code, 5 runs (87 atoms): 111 to 190 s each on 16 vCPUs (AMD EPYC, Intel Xeon).", "rev-vdW-DF2 single point on a slab in our DFT code, with a search for lower electronic states, 6 runs (87 to 90 atoms): 23 to 624 s each on 16 vCPUs (AMD EPYC, Intel Xeon).", "a search for a fragment's poses with the learned potential PET-MAD (75 atoms): 129 s on 16 vCPUs (AMD EPYC).", "a search for a step's saddles with the learned potential PET-MAD, 2 runs (75 to 90 atoms): 696 to 2,138 s each on 16 vCPUs (AMD EPYC).", "a search for a fragment's poses among spectators with the learned potential PET-MAD (90 atoms): 1,266 s on 16 vCPUs (Intel Xeon).", "rev-vdW-DF2 search for a saddle and its ends in our DFT code, with the learned potential PET-MAD choosing the steps (90 atoms): 1,848 s on 16 vCPUs (Intel Xeon).", "r²SCAN+rVV10 single point on a slab in our DFT code, with a search for lower electronic states, 3 runs (87 to 90 atoms): 197 to 377 s each on 16 vCPUs (AMD EPYC).", "optB88-vdW single point on a slab in our DFT code, with a search for lower electronic states, 3 runs (87 to 90 atoms): 60 to 85 s each on 16 vCPUs (AMD EPYC).", "RPBE single point on a slab in our DFT code, with a search for lower electronic states, 3 runs (87 to 90 atoms): 41 to 42 s each on 16 vCPUs (AMD EPYC).", "rev-vdW-DF2 force constants of an adsorbate by finite differences in our DFT code (90 atoms): 310 s on 16 vCPUs (AMD EPYC)."]}